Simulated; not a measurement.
{"subject": "Diffusion of one Ru adatom on one layer of pseudomorphic W on Mo(110)", "series": ["Adatoms on one layer of pseudomorphic W on Mo(110), in which the adatom changes", "Ru adatoms on Mo(110), with a pseudomorphic cap beneath them, in which the cap changes"], "substrate": "The cell has Mo₄₈W₁₆ and one adatom, in 10.89 × 10.89 Å at 109°, and is 22.2 Å high. It was cut from the bcc crystal (a = 3.143 Å in r²SCAN+rVV10), with close-packed rows along x, and its lowest 32 atoms are held. The added element's arrangement is a chosen model, begun on the sites that continue the metal's own stacking, and wasn't compared with others, such as mixed, clustered or misfitted ones. The clean slab was relaxed in each semilocal method, also from one random shake, which found nothing lower by over 0.02 eV. No other reconstruction was tried, whatever the real face does.", "method": {"r²SCAN+rVV10": "Plane-wave PAW in the DFT code, with a cutoff of 450 eV (the middle of a smooth one), 3 × 3 k-points centred on Γ, Gaussian smearing of 0.15 eV extrapolated to zero, and a dipole correction. Sites and saddles were run without spin, unless a test of each found a lower magnetic state. Each site and saddle is converged to 0.03 eV/Å on DFT's own forces, and each saddle's DFT curvature along its path is negative or nearly zero, unless a doubt says otherwise. Forces had an SCF tolerance of 1e-6 eV an atom, which is looser than the default. Each energy had the default, and the program's search for lower electronic states.", "PBEsol": "Converged in the same way at its own lattice constant (-0.4%), with a cutoff of 420 eV. Its points began at r²SCAN+rVV10's, and it had no search of its own for other sites or paths.", "RPBE": "Converged in the same way at its own lattice constant (+1.0%), with a cutoff of 420 eV. Its points began at r²SCAN+rVV10's, and it had no search of its own for other sites or paths.", "search": "The learned potential PET-MAD-S v1.6.0 and then PET-OMAD-S v1.0.0, corrected to this case's 10 r²SCAN+rVV10 points, proposed the structures. From 6 unlike places it found 1 site and traced 2 paths between sites, and 2 exchanges with one surface atom, of which DFT followed the lowest if it came within about 0.6 eV of the hops. Every energy here is DFT's, but which sites a saddle joins, and the stability of each point in other directions, rest on that corrected potential. An exchange that DFT didn't follow can still end far below the adatom's lowest site.", "left_out": "The energies have no zero-point or thermal part, and no spin–orbit coupling. The cell is neutral, and the surface has no defects but those named."}, "known_errors": ["No measurement on a strained, capped, alloyed or partly covered metal was compared. Against 87 measured barriers on flat faces, mostly of metals, r²SCAN+rVV10's median error is 26% (0.08 eV), more often too high than too low, which misses our mark of 20%. Between cases that share an adatom or a substrate and differ by over 0.1 eV, it has the right order in 169 of 186 pairs, with a mean error of 47% of the mean difference. The measurements have errors too, and those of different laboratories sometimes differ severalfold. On the 67 that all three have, the median errors are 25% in r²SCAN+rVV10, 26% in PBEsol and 19% in RPBE.", "Against 26 measured adsorption energies of metal atoms, nearly all on metals, r²SCAN+rVV10's median error is 26% (0.53 eV; always guessing the measured median gives 15%), and it binds too strongly in 21. That misses our mark of 10%.", "A harder search from other starts, begun on another potential, was made for 24 random cases of this sort. It changed none of 31 barriers by over 0.03 eV, and 2 more had a value in only one of the searches. Rearranged structures are only met by chance, and it met one over 0.1 eV below the usual search's lowest in 1 of those cases. In one its lowest site was 1.6 eV (20%) higher.", "In 15 random cases on flat metals, two more layers with a finer k-mesh and more vacuum changed barriers by a mean of 0.01 eV (2% of their mean size) and at most 0.03 eV, and adsorption energies by a mean of 0.04 eV (1% or less of their mean size) and at most 0.14 eV. In 1 case the larger cell gave no barrier. In one more the two cells' lowest sites were unlike structures, 2.8 eV apart.", "In 11 random cases on flat metals, a wider cell changed barriers by a mean of 0.01 eV (3% of their mean size) and at most 0.07 eV, and adsorption energies by a mean of 0.04 eV (1% of their mean size) and at most 0.11 eV. In one more the two cells' lowest sites were unlike structures, 1.1 eV apart."], "meanings": "An adsorption energy is from the clean slab and the free atom, and is negative where the atom binds. A barrier for hopping is the highest saddle on the lowest route that was found from the adatom's lowest site to a copy of it, less that site's energy. A structure counts as rearranged, and not as a site, if an atom of the slab has left its place, or if the adatom lies over 2 Å below where it would touch the slab from above (by covalent radii).", "energies_eV": {"barrier for hopping, in the easiest direction": {"r²SCAN+rVV10": 0.86, "PBEsol": 0.867, "RPBE": 0.799}, "adsorption energy": {"r²SCAN+rVV10": -6.668, "PBEsol": -7.577, "RPBE": -6.173}}, "agreement_between_methods": ["The barrier for hopping spans 0.068 eV among these 3 methods, or 8% of their mean size.", "The adsorption energy spans 1.404 eV among these 3 methods, or 21% of their mean size.", "They agree on the sign of each energy that more than one of them gives."], "rates_per_second": {"about": "At 25, 100, 250 and 400 °C, for crossing one copy of that saddle from the site that its barrier counts from, by transition-state theory with no tunnelling or recrossing. Every method takes r²SCAN+rVV10's prefactors, which treat the adatom alone, on a held slab, as a quantum harmonic oscillator. The prefactors haven't been checked against measurements, and an error of 0.1 eV in a barrier changes a rate 49-fold at 25 °C and 5.6-fold at 400 °C.", "hopping, in the easiest direction": {"prefactor": "1.8e12, 1.8e12, 1.8e12, 1.8e12 (from vibrations of 1.8, 4.0 and 7.2 THz at the site, and 4.0 and 7.3 THz across the saddle)", "r²SCAN+rVV10": "5.3e-3, 4.4e0, 9.4e3, 6.6e5", "PBEsol": "4.0e-3, 3.5e0, 8.0e3, 5.8e5", "RPBE": "5.7e-2, 2.9e1, 3.6e4, 1.9e6", "fastest_over_slowest": "14, 8.3, 4.5, 3.2"}}, "routes_in_r²SCAN+rVV10": {"barrier for hopping, in the easiest direction": "Routes of this height span the whole plane. On the corrected potential one of them has 1 move, of 2.7 Å, and advances by (-0.9, 2.6) Å."}, "sites_and_saddles_in_r²SCAN+rVV10": {"lowest site": {"place": "a long bridge (the lattice's own site)", "nearest_neighbours_A": "2 W at 2.40, 2 W at 2.79", "height_over_the_clean_slab's_outermost_atom_A": 1.79, "most_displaced_atom_of_the_slab": "W, by 0.08 Å", "adatom's_Bader_charge_e": -0.63, "adatom's_Hirshfeld_moment_muB": 0.0, "change_in_the_work_function_eV": -0.38, "atoms_around_the_adatom_A": "Ru 0.00 0.00 0.00; W 0.94 1.33 -1.76; W -0.94 -1.33 -1.76; W 1.79 -1.26 -1.72; W -1.79 1.27 -1.72; Mo 0.00 0.00 -3.95"}, "saddle of the hop": {"energy_over_the_lowest_site_eV": 0.86, "place": "a short bridge", "nearest_neighbours_A": "2 W at 2.34", "height_over_the_clean_slab's_outermost_atom_A": 1.84, "most_displaced_atom_of_the_slab": "W, by 0.09 Å", "adatom's_Bader_charge_e": -0.54, "adatom's_Hirshfeld_moment_muB": 0.0, "change_in_the_work_function_eV": -0.35, "adatom's_rough_share_of_the_motion_along_the_path": 0.94, "atoms_around_the_adatom_A": "Ru 0.00 0.00 0.00; W 0.46 -1.37 -1.84; W -0.46 1.37 -1.84; W 2.25 1.27 -1.78; W -2.25 -1.27 -1.78; W 3.17 -1.30 -1.81; W -3.17 1.30 -1.81"}}, "clean_surface": {"work_function_eV": {"r²SCAN+rVV10": 5.04, "PBEsol": 4.97, "RPBE": 4.73}, "top_layer's_d_band_centre_from_the_Fermi_level_eV": {"r²SCAN+rVV10": {"W": -0.01}}}, "free_atom": {"moment_muB": {"r²SCAN+rVV10": 4.0, "PBEsol": 4.0, "RPBE": 4.0}}, "run_times": ["r²SCAN+rVV10 relaxation of a bulk metal in the DFT code (1 atoms): 9 s on 8 vCPUs (AMD EPYC).", "r²SCAN+rVV10 relaxation of a clean slab (64 atoms): 422 s on 16 vCPUs (AMD EPYC).", "search for sites and paths on the learned potential PET-MAD-S v1.6.0 (65 atoms): 325 s on 8 vCPUs (AMD EPYC).", "r²SCAN+rVV10 single points that steer the search in the DFT code, 3 runs (65 atoms): 42 to 476 s each on 16 vCPUs (AMD EPYC, Intel Xeon).", "search for sites and paths on the learned potential PET-OMAD-S v1.0.0, corrected to the DFT points so far, 3 runs (65 atoms): 56 to 204 s each on 8 vCPUs (AMD EPYC, Intel Xeon).", "r²SCAN+rVV10 points that settle a minimum, and its search for lower states, in the DFT code (65 atoms): 509 s on 16 vCPUs (AMD EPYC).", "r²SCAN+rVV10 points that settle a saddle, and its search for lower states, in the DFT code (65 atoms): 705 s on 16 vCPUs (Intel Xeon).", "r²SCAN+rVV10 single point of a clean slab, with the search for lower states, in the DFT code (64 atoms): 433 s on 16 vCPUs (AMD EPYC).", "r²SCAN+rVV10 states of a free atom in the DFT code (1 atoms): 40 s on 8 vCPUs (AMD EPYC).", "r²SCAN+rVV10 single points for the adatom's vibrations in the DFT code, 2 runs (65 atoms): 191 to 192 s each on 16 vCPUs (AMD EPYC).", "PBEsol relaxation of a bulk metal in the DFT code (1 atoms): 7 s on 8 vCPUs (AMD EPYC).", "PBEsol relaxation of a clean slab, 2 runs (64 atoms): 20 to 194 s each on 16 vCPUs (AMD EPYC).", "PBEsol single point of a clean slab, with the search for lower states, in the DFT code (64 atoms): 233 s on 16 vCPUs (AMD EPYC).", "PBEsol states of a free atom in the DFT code (1 atoms): 14 s on 8 vCPUs (AMD EPYC).", "PBEsol points that settle a minimum, and its search for lower states, in the DFT code (65 atoms): 332 s on 16 vCPUs (Intel Xeon).", "PBEsol points that settle a saddle, and its search for lower states, in the DFT code (65 atoms): 292 s on 16 vCPUs (Intel Xeon).", "RPBE relaxation of a bulk metal in the DFT code (1 atoms): 7 s on 8 vCPUs (AMD EPYC).", "RPBE relaxation of a clean slab, 2 runs (64 atoms): 21 to 224 s each on 16 vCPUs (AMD EPYC).", "RPBE single point of a clean slab, with the search for lower states, in the DFT code (64 atoms): 194 s on 16 vCPUs (AMD EPYC).", "RPBE states of a free atom in the DFT code (1 atoms): 16 s on 8 vCPUs (AMD EPYC).", "RPBE points that settle a minimum, and its search for lower states, in the DFT code (65 atoms): 458 s on 16 vCPUs (Intel Xeon).", "RPBE points that settle a saddle, and its search for lower states, in the DFT code (65 atoms): 296 s on 16 vCPUs (Intel Xeon)."]}